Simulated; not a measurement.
{"formula": "BOS", "space_group": "P1", "property": "relaxed structure and formation energy", "method": {"name": "r²SCAN+rVV10", "program": "dft", "known_error": "On crystals of molecules or chains in our tests, it missed measured formation enthalpies by 0.07 eV per atom and volumes by 3% on average. Its competing phases and elements may have used one too. Put on one zero, their energies agreed within 0.13 meV per atom in nine of ten, but about one magnetic run in fifty ended in another state."}, "notes": ["The hull is built from a list of measured and predicted phases of these elements, in the same method. Most of those were relaxed by a learned potential and then loosely by DFT, which in a few left the potential's cell as it was.", "A label such as B1 counts that element's sites, in the structure's order.", "Our list of phases has no other structure of this formula, so none was compared.", "The gap in r²SCAN+rVV10 is typically 20 to 30% too narrow, by our tests."], "values": {"formation_energy_eV_per_atom": -1.499, "energy_above_hull_meV_per_atom": 86, "cohesive_energy_eV_per_atom": 5.57, "band_gap_eV": 1.37, "gap_is_direct": false, "least_direct_gap_eV": 2.44, "density_g_per_cm3": 2.22, "volume_Å3_per_atom": 14.7, "magnetic_order": "none", "dimensions_of_bonding": 1, "is_polar": true, "nearest_neighbours_Å": {"B–O": 1.37, "B–S": 1.83}, "neighbours": {"B1": "2 O at 1.37 and 1.38 Å (122° apart) and 1 S at 1.84 Å", "B2": "2 O at 1.37 and 1.38 Å (123° apart) and 1 S at 1.83 Å", "O1": "2 B at 1.38 Å (119° apart)", "O2": "2 B at 1.37 Å (127° apart)", "S1": "1 B at 1.84 Å and 1 S at 2.08 Å (B–S–S 94°)", "S2": "1 B at 1.83 Å and 1 S at 2.08 Å (B–S–S 94°)"}, "lowest_mixture_of_other_formulas": [{"formula": "B2O3", "space_group": "Cmc2_1", "share_of_atoms": 0.556, "formation_energy_eV_per_atom": -2.582, "structure_is_from": "the Materials Project"}, {"formula": "BS2", "space_group": "P2_1/c", "share_of_atoms": 0.333, "formation_energy_eV_per_atom": -0.449}, {"formula": "S", "share_of_atoms": 0.111}], "energy_above_that_mixture_meV_per_atom": 86}, "structure": {"cell": {"a": 4.812, "b": 4.706, "c": 5.121, "alpha": 68.97, "beta": 62.82, "gamma": 60.17}, "sites": [["B", "1a", 0, 0, 0], ["B", "1a", 0.4786, 0.0149, 0.0119], ["O", "1a", 0.2384, 0.8828, 0.1325], ["O", "1a", 0.7378, 0.8992, 0.1175], ["S", "1a", 0.0418, 0.3158, 0.6628], ["S", "1a", 0.4351, 0.3567, 0.6954]], "relaxed_in": "r²SCAN+rVV10", "before_relaxation": {"source": "a calculated one from the Alexandria database", "space_group": "P1", "cell": {"a": 4.818, "b": 5.118, "c": 5.782, "alpha": 67.6, "beta": 66.2, "gamma": 63.3}, "sites": [["B", "1a", 0, 0, 0], ["B", "1a", 0.4762, 0.0186, 0.0136], ["O", "1a", 0.2387, 0.8903, 0.1228], ["O", "1a", 0.7386, 0.9046, 0.1089], ["S", "1a", 0.0445, 0.2861, 0.6907], ["S", "1a", 0.4256, 0.3441, 0.7326]]}}, "notes_on_the_results": {"notes": ["DFT reaches this structure both by itself and after a learned potential has taken the relaxation's first steps. No distortion of lower symmetry was looked for, except any that an order of spins or orbitals brings, so the crystal may be unstable against one.", "Through its 2 O and 1 S, each B shares corners with 2 B (B–O–B 119 to 127°).", "The strongest bonds, judged by their lengths, form chains, and the shortest contact between those is B–S at 3.17 Å.", "The formation energy is relative to α-rhombohedral B, O₂ molecules and orthorhombic S₈.", "No moments survive from a start with parallel spins.", "The band gap is indirect, from the zone-boundary point k = (0, 0.5, 0.5) to the zone-boundary point k = (0.5, 0, 0.5). The least direct gap lies at a point near k = (0.51, 0.24, 0.22). Here k is in the reciprocal axes of the conventional cell."]}, "run_times": {"relaxation_and_ground_state": ["The learned potential PET-MAD, first guess at the structure, which DFT may not use (6 atoms): 11 s on 4 vCPUs (Intel Xeon).", "r²SCAN+rVV10 single point, 2 runs (6 atoms, spin-polarised): 11 s (100 k-points) and 11 s (80 k-points) on 4 vCPUs (AMD EPYC).", "r²SCAN+rVV10 relaxation, 3 runs (6 atoms): from 6 s (100 k-points, 2 steps) to 24 s (448 k-points, 10 steps) on 16 vCPUs (AMD EPYC), summing to 41 s.", "r²SCAN+rVV10 relaxation, 2 runs (6 atoms): 9 s (60 k-points, 7 steps) and 16 s (72 k-points, 12 steps) on 4 vCPUs (AMD EPYC).", "r²SCAN+rVV10 single point with band energies (6 atoms, 100 k-points, bands at 374 k-points): 8 s on 16 vCPUs (AMD EPYC).", "r²SCAN+rVV10 single point with band energies, 2 runs (6 atoms, 100 k-points): 8 s (bands at 30 k-points) and 10 s (bands at 53 k-points) on 4 vCPUs (AMD EPYC).", "Together these used 18 vCPU-minutes."]}}